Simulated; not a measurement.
{"subject": "GaAlAs₂ with Cd on 6.25% of the Ga sites (6.8×10²⁰ cm⁻³)", "series": ["Dopants on 6.25% of the Ga sites of GaAlAs₂ (6.8×10²⁰ cm⁻³)", "Cd on Ga in GaAlAs₂"], "host": {"name": "GaAlAs₂", "space_group": "P-4m2", "conventional_vectors_ang": {"a": [0.0, -4.014, 0.0], "b": [4.014, 0.0, 0.0], "c": [0.0, 0.0, 5.669]}, "about": "Its lattice was relaxed beforehand in our DFT code, with r²SCAN. It's an ordered model of an alloy whose real crystals are usually disordered.", "conduction_edge_at": "R", "valence_edge_at": "Γ"}, "cell": {"about": "One neutral dopant in a periodic cell with the undoped lattice, so the dopants form an ordered array, all of them substitutional, with no pairs, clusters or compensating defects. It doesn't show whether so much can be dissolved, or how much of it would be active in a real sample. In particular, one neutral dopant can't form a negative DX centre by taking another's electron.", "formula": "Ga15Al16As32Cd", "nearest_dopants_apart_ang": 11.4, "vectors_ang": [[8.028, 8.028, 0.0], [-8.028, 8.028, 0.0], [0.0, 8.028, 11.338]]}, "structure": {"method": "r²SCAN in VASP 6.6.1 (our patched build), on a k-mesh of 3×3×3, through Γ, with our own optimiser. PBEsol first relaxed 6 starts with no symmetry in a cell of 64 atoms: the dopant on its site, with its neighbours moved out or in, with a bond broken in either of two ways, and shaken. r²SCAN then relaxed the lowest few there, each with the symmetry that it nearly had, and the best once more with no symmetry and a bond stretched. A form with less symmetry is taken only if it's lower by about 0.03 eV. In r²SCAN, a dopant whose valence differs from the replaced atom's began with a moment, and unless one is given lost it, or was lower without it. A hybrid's own relaxation, which wasn't run, might trap a carrier that this leaves free.", "site": "Ga site, beside 4 As", "point_group": "-42m", "keeps_the_site's_symmetry": true, "dopant's_move_ang": 0.0, "bonds_ang": ["As 2.591", "As 2.591", "As 2.591", "As 2.591"], "the_replaced_atom's_bonds_ang": ["As 2.460", "As 2.460", "As 2.460", "As 2.460"], "atoms_near_the_dopant_ang": ["Cd 0.000 0.000 0.000", "As 0.000 2.114 1.497", "As -2.115 0.000 -1.497", "As 2.114 0.000 -1.497", "As 0.000 -2.115 1.497", "Al 2.006 2.032 2.849", "Al 2.032 -2.005 -2.849", "Al -2.032 2.005 -2.849", "Al 2.032 2.005 -2.849", "Al -2.005 -2.032 2.849", "Al -2.005 2.032 2.849", "Al -2.032 -2.005 -2.849", "Al 2.005 -2.032 2.849", "Ga 0.000 4.034 0.014", "Ga 4.034 0.000 -0.014", "Ga -4.034 0.000 -0.014", "Ga 0.000 -4.034 0.014"]}, "lattice_strain": {"method": "r²SCAN in VASP 6.6.1 (our patched build): the doped cell's stress, less the undoped cell's and corrected for the plane waves' cutoff and the forces left on its atoms, over the host's stiffness. This is the strain that would free the cell, to first order, averaged over the dopant's orientations. It includes the free carriers' own effect. The bands below are at the undoped lattice, and the gap's further change is the undoped host's under this strain, in r²SCAN.", "known_error": "Against measured lattices, for 17 dopants in Si, Ge, diamond, GaAs, GaSb and two oxides, the median error in the strain over the dopants' density was 0.25 Å³, or 9%, with every sign right, which passed our check. In those oxides, Nb's in SrTiO₃ was 1% too large, and Sn's in In₂O₃ 37% too small. It has no layered host.", "mean_linear_strain_percent": 0.209, "by_axis_percent": {"across c": 0.189, "along c": 0.249}, "linear_strain_over_the_dopants'_density_ang3": 3.06, "gap's_further_change_eV": -0.022}, "bands": {"method": "Each method is a self-consistent run in VASP 6.6.1 (our patched build) on the structure above, with a Gaussian smearing of 0.08 eV and no spin–orbit coupling. Our own script unfolds its orbitals by projecting them on the host's Bloch states. A doped cell's band edge is where most of the weight of the host's edge state has gone, so the dopant's own states may lie in the gap beyond it. Where the dopant splits degenerate states, an edge or valley is the mean of those that fold onto one k-point of the cell. Changes are from the same cell with no dopant, and an edge's own shift is against the mean potential at the cores of the host's atoms beyond the dopant's neighbours. A share on an atom is that of the weight within all the atoms' spheres. Carriers count as free where over half of their orbital (or 35%, if that gives a whole number of them) lies on the host's few states nearest the edge, or nearly all on its nearest dozen, and the edge itself holds some. Two filled orbitals that share one such state evenly count as one. The plane waves reach 430 eV, with the PAW files Al_GW, As_GW, Cd_GW and Ga_d_GW. The undoped host's Fermi surface for that many carriers comes from fine k-meshes of its primitive cell, in the same method, at 0 K, and gives the rigid bands' values. The unfolded band's shift and slope at 4 pairs of k-points then give the values with the dopant, and those with the same carriers in a uniform background in its place. Those points lie away from the array's Bragg planes, on HSE06's surface for the nearest of 0.5, 1, 2 or 3 carriers in the cell. An ordered array also slows an orbital just by mixing in the host's states that it folds nearby, as a random alloy wouldn't. So the slope is divided by that which the same mixture of up to 14 of the nearest would have in the rigid bands. The Fermi level and the edges keep the array's repulsion between those states, except among nearly level ones, whose mean is taken. The optical mass is ne²/ε₀ωp², with ωp unscreened, so a measured plasma edge lies lower by about √ε∞. It has no enhancement by phonons. None of these functionals has the carriers' dynamical screening, which narrows a real doped crystal's gap, and only the hybrid has part of their exchange. The absorption edge is the lowest vertical transition that the carriers don't block, whether or not it's allowed, with no excitons or band tails. The band that holds no carriers is taken to shift as its edge does. The array folds host states near the valence edge onto each other, and the dopant's self-consistent potential mixes them. The scattering potential is the root-mean-square matrix element between those that first become nearly level, about 0.21 eV from the edge and 0.55 Å⁻¹ apart, times the cell's volume. Where a second band is nearly level at the same wavevector, the mean includes the element with it too, which may be zero by symmetry. In the Born approximation the rate of scattering between them goes as its square. It isn't a mobility, and says nothing of scattering between other states. It's left out where the dopant mixes them strongly with further levels.", "known_error": "The masses missed our check against measured plasma energies: for 10 pairs of host and dopant, HSE06's median error was 32%, and the meta-GGAs' 19 to 34%. In HSE06, Mo in In₂O₃ got no mass, and counts as a miss. P in Ge was within 1%, Sn in In₂O₃ about 10% too light, C in GaAs 45% too heavy, and Nb in SrTiO₃ 65% too light. Two labs' masses for Al in ZnO themselves differ by a factor of 1.8. The rise of the absorption edge, or of the Fermi level over the valence edge, missed our check: for 10 donors in oxides and GaN, HSE06's was always above the measured one, by a median of 0.24 eV, or 82%, and the meta-GGAs' by 0.23 to 0.29 eV. It had the right order in 39 of the 41 pairs of one lab's samples that differ by over 0.05 eV. The gap's narrowing by carriers missed our check: for Si in β-Ga₂O₃ and Zn in GaAs, HSE06 gave only about 12% of that inferred from measurements, and the meta-GGAs about 5%. In our tests on F in ZnO and Al in Si, a cutoff of 620 eV with finer grids moved the meta-GGAs' change of gap, Fermi level and mass by at most 1%. For Al in 54 atoms of Si, a finer k-mesh moved HSE06's by 3%, 1% and under 1%. The array's shape matters. For 147 dopants in two shapes of cell, scaled to one concentration, r²SCAN's change of gap differed by a median of 0.012 eV (28% of it), and for one in ten by over 0.04 eV, or more than its own size. Between two shapes of cell, for 120 donors and acceptors in r²SCAN, the dopant's effect on the Fermi level differed by a median of 0.006 eV (2% of its depth), and for one in ten by over 0.04 eV (9%). Its effect on the mass differed by under 4% of the mass for nine in ten.", "HSE06, a screened hybrid": {"k_mesh": "2×2×2, shifted off Γ", "spin": "It was run without spin.", "outcome": "Each dopant gives 1 free hole to the host's valence band, or 6.8×10²⁰ cm⁻³.", "undoped_gap_eV": 1.825, "gap_change_eV": -0.059, "conduction_edge": {"shift_eV": 0.074, "weight_kept_percent": 88, "on_the_dopant_percent": 0.4, "split_between": [{"shift_eV": 0.035, "weight_percent": 71}, {"shift_eV": 0.248, "weight_percent": 16}, {"shift_eV": 0.522, "weight_percent": 8}]}, "valence_edge": {"shift_eV": 0.133, "weight_kept_percent": 92, "on_the_dopant_percent": 3.2}, "next_valleys": [{"band": "conduction", "at": "Γ", "from_the_edge_when_undoped_eV": 0.051, "change_eV": 0.029}, {"band": "conduction", "at": "0.94 of the way from Γ to M", "from_the_edge_when_undoped_eV": 0.254, "change_eV": -0.007}], "free_holes": {"with_the_dopant": {"fermi_level_below_the_valence_edge_eV": 0.195, "fermi_level_below_the_conduction_edge_eV": 1.961, "optical_mass_in_electron_masses": 0.488, "unscreened_plasma_energy_eV": 1.39}, "undoped_in_a_uniform_background": {"gap_change_eV": -0.014, "fermi_level_below_the_valence_edge_eV": 0.2, "absorption_edge's_rise_eV": 0.237, "optical_mass_in_electron_masses": 0.463, "unscreened_plasma_energy_eV": 1.43}, "undoped_with_rigid_bands": {"fermi_level_below_the_valence_edge_eV": 0.188, "absorption_edge's_rise_eV": 0.244, "optical_mass_in_electron_masses": 0.465, "optical_mass_by_axis": {"across c": 0.466, "along c": 0.463}, "unscreened_plasma_energy_eV": 1.42, "states_at_the_fermi_level_per_eV_cm3": 5.7e+21}}, "band_at_the_fermi_surface": {"slope_over_the_undoped_band's": 0.95, "at_each_pair_of_k_points": [0.98, 0.97, 0.98, 0.91], "with_only_the_seven_nearest_put_down_to_the_array": 0.91, "with_the_array's_own_slowing": 0.85, "weight_kept_percent": 87, "on_the_dopant_percent": 3.7, "mostly_in_its_shell": "p", "on_the_replaced_atom_when_undoped_percent": 0.9}, "scattering_potential_for_holes_eV_ang3": 22.0, "notes": ["It's given no absorption edge with the dopant, since the conduction band wasn't followed at that transition's k-point."]}, "r²SCAN, a meta-GGA": {"k_mesh": "5×5×5, through Γ", "spin": "It was started with a moment, and lost it.", "outcome": "Each dopant gives 1 free hole to the host's valence band, or 6.8×10²⁰ cm⁻³.", "undoped_gap_eV": 1.448, "gap_change_eV": -0.035, "conduction_edge": {"shift_eV": 0.072, "weight_kept_percent": 87, "on_the_dopant_percent": 0.4, "split_between": [{"shift_eV": 0.04, "weight_percent": 74}, {"shift_eV": 0.254, "weight_percent": 13}, {"shift_eV": 0.518, "weight_percent": 8}]}, "valence_edge": {"shift_eV": 0.107, "weight_kept_percent": 92, "on_the_dopant_percent": 3.4, "split_between": [{"shift_eV": -0.557, "weight_percent": 7}, {"shift_eV": 0.107, "weight_percent": 92}]}, "next_valleys": [{"band": "conduction", "at": "Γ", "from_the_edge_when_undoped_eV": 0.074, "change_eV": 0.034}, {"band": "conduction", "at": "0.94 of the way from Γ to M", "from_the_edge_when_undoped_eV": 0.304, "change_eV": -0.003}], "free_holes": {"with_the_dopant": {"fermi_level_below_the_valence_edge_eV": 0.178, "fermi_level_below_the_conduction_edge_eV": 1.591, "optical_mass_in_electron_masses": 0.509, "unscreened_plasma_energy_eV": 1.36}, "undoped_in_a_uniform_background": {"gap_change_eV": 0.013, "fermi_level_below_the_valence_edge_eV": 0.185, "absorption_edge's_rise_eV": 0.259, "optical_mass_in_electron_masses": 0.481, "unscreened_plasma_energy_eV": 1.4}, "undoped_with_rigid_bands": {"fermi_level_below_the_valence_edge_eV": 0.186, "absorption_edge's_rise_eV": 0.25, "optical_mass_in_electron_masses": 0.479, "optical_mass_by_axis": {"across c": 0.479, "along c": 0.478}, "unscreened_plasma_energy_eV": 1.4, "states_at_the_fermi_level_per_eV_cm3": 5.9e+21}, "rigid_bands'_change_with_spin_orbit_coupling": {"fermi_level's_depth_eV": 0.087, "optical_mass_percent": 24}}, "band_at_the_fermi_surface": {"slope_over_the_undoped_band's": 0.94, "at_each_pair_of_k_points": [0.96, 0.95, 0.95, 0.91], "with_only_the_seven_nearest_put_down_to_the_array": 0.9, "with_the_array's_own_slowing": 0.84, "weight_kept_percent": 86, "on_the_dopant_percent": 4.1, "mostly_in_its_shell": "p", "on_the_replaced_atom_when_undoped_percent": 0.9}, "scattering_potential_for_holes_eV_ang3": 18.0, "notes": ["It's given no absorption edge with the dopant, since the conduction band wasn't followed at that transition's k-point."]}, "TASK, a meta-GGA made for band gaps": {"k_mesh": "5×5×5, through Γ", "spin": "It was started with a moment, and lost it.", "outcome": "Each dopant gives 1 free hole to the host's valence band, or 6.8×10²⁰ cm⁻³.", "undoped_gap_eV": 1.996, "gap_change_eV": -0.053, "conduction_edge": {"shift_eV": 0.064, "weight_kept_percent": 85, "on_the_dopant_percent": 0.3, "split_between": [{"shift_eV": 0.036, "weight_percent": 49}, {"shift_eV": 0.085, "weight_percent": 33}, {"shift_eV": 0.501, "weight_percent": 10}]}, "valence_edge": {"shift_eV": 0.117, "weight_kept_percent": 91, "on_the_dopant_percent": 3.6, "split_between": [{"shift_eV": -0.571, "weight_percent": 8}, {"shift_eV": 0.117, "weight_percent": 91}]}, "next_valleys": [{"band": "conduction", "at": "Γ", "from_the_edge_when_undoped_eV": 0.16, "change_eV": 0.044}, {"band": "conduction", "at": "0.94 of the way from Γ to M", "from_the_edge_when_undoped_eV": 0.352, "change_eV": 0.006}], "free_holes": {"with_the_dopant": {"fermi_level_below_the_valence_edge_eV": 0.182, "fermi_level_below_the_conduction_edge_eV": 2.125, "optical_mass_in_electron_masses": 0.508, "unscreened_plasma_energy_eV": 1.36}, "undoped_in_a_uniform_background": {"gap_change_eV": 0.015, "fermi_level_below_the_valence_edge_eV": 0.192, "optical_mass_in_electron_masses": 0.475, "unscreened_plasma_energy_eV": 1.41}, "undoped_with_rigid_bands": {"fermi_level_below_the_valence_edge_eV": 0.192, "optical_mass_in_electron_masses": 0.473, "optical_mass_by_axis": {"across c": 0.475, "along c": 0.471}, "unscreened_plasma_energy_eV": 1.41, "states_at_the_fermi_level_per_eV_cm3": 5.7e+21}}, "band_at_the_fermi_surface": {"slope_over_the_undoped_band's": 0.93, "at_each_pair_of_k_points": [0.95, 0.94, 0.95, 0.91], "with_only_the_seven_nearest_put_down_to_the_array": 0.89, "with_the_array's_own_slowing": 0.82, "weight_kept_percent": 85, "on_the_dopant_percent": 4.4, "mostly_in_its_shell": "p", "on_the_replaced_atom_when_undoped_percent": 0.9}, "scattering_potential_for_holes_eV_ang3": 19.0}, "LAK, a meta-GGA made for gaps and bonding": {"k_mesh": "5×5×5, through Γ", "spin": "It was started with a moment, and lost it.", "outcome": "Each dopant gives 1 free hole to the host's valence band, or 6.8×10²⁰ cm⁻³.", "undoped_gap_eV": 1.811, "gap_change_eV": -0.063, "conduction_edge": {"shift_eV": 0.058, "weight_kept_percent": 84, "on_the_dopant_percent": 0.3, "split_between": [{"shift_eV": 0.032, "weight_percent": 49}, {"shift_eV": 0.077, "weight_percent": 32}, {"shift_eV": 0.48, "weight_percent": 11}]}, "valence_edge": {"shift_eV": 0.122, "weight_kept_percent": 90, "on_the_dopant_percent": 4.0, "split_between": [{"shift_eV": -0.523, "weight_percent": 9}, {"shift_eV": 0.122, "weight_percent": 90}]}, "next_valleys": [{"band": "conduction", "at": "Γ", "from_the_edge_when_undoped_eV": 0.143, "change_eV": 0.043}, {"band": "conduction", "at": "0.94 of the way from Γ to M", "from_the_edge_when_undoped_eV": 0.248, "change_eV": 0.01}], "free_holes": {"with_the_dopant": {"fermi_level_below_the_valence_edge_eV": 0.175, "fermi_level_below_the_conduction_edge_eV": 1.923, "optical_mass_in_electron_masses": 0.531, "unscreened_plasma_energy_eV": 1.33}, "undoped_in_a_uniform_background": {"gap_change_eV": 0.009, "fermi_level_below_the_valence_edge_eV": 0.185, "absorption_edge's_rise_eV": 0.216, "optical_mass_in_electron_masses": 0.495, "unscreened_plasma_energy_eV": 1.38}, "undoped_with_rigid_bands": {"fermi_level_below_the_valence_edge_eV": 0.185, "absorption_edge's_rise_eV": 0.211, "optical_mass_in_electron_masses": 0.493, "optical_mass_by_axis": {"across c": 0.493, "along c": 0.493}, "unscreened_plasma_energy_eV": 1.38, "states_at_the_fermi_level_per_eV_cm3": 5.9e+21}}, "band_at_the_fermi_surface": {"slope_over_the_undoped_band's": 0.93, "at_each_pair_of_k_points": [0.96, 0.93, 0.95, 0.9], "with_only_the_seven_nearest_put_down_to_the_array": 0.88, "with_the_array's_own_slowing": 0.8, "weight_kept_percent": 83, "on_the_dopant_percent": 4.8, "mostly_in_its_shell": "p", "on_the_replaced_atom_when_undoped_percent": 0.9}, "scattering_potential_for_holes_eV_ang3": 17.0, "notes": ["It's given no absorption edge with the dopant, since the conduction band wasn't followed at that transition's k-point."]}, "agreement": "The methods agree on the number of free carriers. At the undoped lattice the gap narrows in HSE06, r²SCAN, TASK and LAK. Against the rigid bands', the optical mass changes by no more than 8% in HSE06, r²SCAN, TASK and LAK."}, "run_times": ["PBEsol relaxation of a doped cell in VASP, 6 runs (64 atoms): 150 to 264 s each on 8 vCPUs (AMD EPYC).", "r²SCAN relaxation of a doped cell in VASP, 3 runs (64 atoms): 1,375 to 3,682 s each on 32 vCPUs (AMD EPYC, Intel Xeon).", "r²SCAN bands of the doped cell in VASP, 2 runs (64 atoms): 2,912 to 3,849 s each on 32 vCPUs (AMD EPYC, Intel Xeon).", "r²SCAN stress of the doped cell in VASP (64 atoms): 6,005 s on 32 vCPUs (AMD EPYC).", "r²SCAN stress of the undoped cell in VASP (64 atoms): 1,414 s on 32 vCPUs (AMD EPYC).", "r²SCAN bands of the undoped cell in VASP (64 atoms): 2,496 s on 32 vCPUs (Intel Xeon).", "r²SCAN bands of the undoped cell with carriers in a uniform background in VASP (64 atoms): 1,301 s on 32 vCPUs (AMD EPYC).", "TASK bands of the doped cell in VASP (64 atoms): 3,041 s on 32 vCPUs (AMD EPYC).", "TASK bands of the undoped cell in VASP (64 atoms): 1,316 s on 32 vCPUs (AMD EPYC).", "TASK bands of the undoped cell with carriers in a uniform background in VASP (64 atoms): 1,671 s on 32 vCPUs (AMD EPYC).", "LAK bands of the doped cell in VASP (64 atoms): 2,416 s on 32 vCPUs (Intel Xeon).", "LAK bands of the undoped cell in VASP (64 atoms): 1,797 s on 32 vCPUs (AMD EPYC).", "LAK bands of the undoped cell with carriers in a uniform background in VASP (64 atoms): 1,262 s on 32 vCPUs (Intel Xeon).", "HSE06 bands of the doped cell in VASP (64 atoms): 7,123 s on 32 vCPUs (AMD EPYC).", "HSE06 bands of the undoped cell in VASP (64 atoms): 8,037 s on 32 vCPUs (Intel Xeon).", "HSE06 bands of the undoped cell with carriers in a uniform background in VASP (64 atoms): 7,424 s on 32 vCPUs (Intel Xeon)."]}